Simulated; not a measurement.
{"formula": "Cu2SO4", "space_group": "C2/c", "property": "band gap under pressure", "method": {"name": "r²SCAN, from cells of slightly less and more volume with the shape and atoms relaxed, at 0 K", "program": "dft", "known_error": "In our tests of r²SCAN on nine mostly stiff crystals without moments, the gap's dE/d ln V was on average 1.0 eV from the measured one and its dE/dP 7 meV per GPa, though a soft crystal's error per GPa can be many times that."}, "notes": ["The remaining notes are on the crystal's structure and ground state.", "r²SCAN binds monovalent Cu in oxides too weakly against divalent Cu and the metal, by about 0.1 eV for each Cu atom in our test against measurement. So it makes Cu₂O unstable against CuO and Cu, though the real one is stable.", "r²SCAN puts Cu's and Ag's filled d levels too high, so such a compound's gap is typically 0.8 to 1.5 eV too narrow, and can close."], "values": {"gap_slope_with_pressure_meV_per_GPa": -91.3, "gap_slope_with_log_volume_eV": 2.45, "least_direct_gap_slope_with_log_volume_eV": 2.48, "hydrostatic_bulk_modulus_GPa": 26.8}, "structure": {"cell": {"a": 9.125, "b": 4.644, "c": 9.672, "beta": 117.71}, "sites": [["Cu", "8f", 0.2298, 0.047, 0.083], ["S", "4e", 0, 0.9446, 0.25], ["O", "8f", 0.0783, 0.1337, 0.39], ["O", "8f", 0.1266, 0.238, 0.7353]], "relaxed_in": "r²SCAN", "starting_structure": "a calculated one from the Open Quantum Materials Database"}, "ground_state": {"method": "r²SCAN", "program": "dft", "energy_above_hull_meV_per_atom": 101, "band_gap_eV": 1.59, "magnetic_order": "none"}, "notes_on_the_results": {"notes": ["With 2% less and more volume (steps of 0.02 in ln V), and the shape and atoms relaxed, the pressure changes by +0.60 and −0.48 GPa, which is a bulk modulus of 26.8 GPa. Each 1% of volume changes a by 0.33%, b by 0.59% and c by 0.31%, and the angles too.", "The r²SCAN gap changes by −47 meV when squeezed and by +51 meV when stretched, so dE/d ln V is 2.45 eV and dE/dP is −91.3 meV per GPa.", "The least direct gap changes by −48 meV when squeezed and by +51 meV when stretched, so its dE/d ln V is 2.48 eV and its dE/dP is −92.4 meV per GPa.", "The remaining notes are on the crystal's structure and ground state.", "Another structure of this formula, one from the Materials Project in space group Fddd, lies 27 meV per atom below the crystal."]}, "run_times": {"this_property": ["r²SCAN relaxation in a fixed cell, 7 runs (14 atoms, 240 k-points): from 12 s (1 step) to 23 s (6 steps) on 16 vCPUs (AMD EPYC), summing to 2.0 min.", "r²SCAN single point with band energies, 3 runs (14 atoms, 64 k-points): from 16 s (bands at 65 k-points) to 16 s (bands at 56 k-points) on 4 vCPUs (AMD EPYC), summing to 48 s.", "Together these used 35 vCPU-minutes."]}}